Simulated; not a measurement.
{"formula": "Pd3S4", "space_group": "Fd-3m", "property": "electric field gradients and quadrupole couplings", "method": {"name": "r²SCAN", "program": "dft", "known_error": "In our tests on 74 crystals, 83 quadrupole couplings of various elements lay typically 10% from the measured ones, and within 25% four times in five, though small ones can be far off."}, "notes": ["The gradients are for atoms at rest. Vzz is the tensor's principal value of largest size. A coupling is the size of eQVzz/h, for the isotope's tabulated quadrupole moment Q (Stone, IAEA, INDC(NDS)-0833, 2021). A site's number counts its element's sites in the structure's order."], "values": {"sites": {"Pd1": {"Vzz_1e21_V_per_m2": 0.0}, "Pd2": {"Vzz_1e21_V_per_m2": null}, "S": {"Vzz_1e21_V_per_m2": 0.72, "asymmetry": 0.0, "Vzz_axis": "along ⟨111⟩ (towards a neighbouring Pd)", "isotope": "33S", "quadrupole_coupling_size_MHz": 1.2, "highest_NQR_line_MHz": 0.6}}}, "structure": {"origin_choice": 2, "cell": {"a": 10.041}, "sites": [["Pd", "8a", 0.125, 0.125, 0.125], ["Pd", "16d", 0.5, 0.5, 0.5], ["S", "32e", 0.2601, 0.2601, 0.2601]], "relaxed_in": "r²SCAN", "starting_structure": "a calculated one from the Alexandria database"}, "ground_state": {"method": "r²SCAN", "program": "dft", "energy_above_hull_meV_per_atom": 89, "magnetic_order": "none"}, "notes_on_the_results": {"notes": ["In 10²¹ V/m², Vzz comes out as −2.76 (asymmetry 0.00) at Pd2. That isn't given as a value, since it's what is left of large parts that cancel, on which our codes have disagreed.", "Among the atoms of S, Vzz lies along 4 different directions.", "By Löwdin's projections, S's p orbital along the axis of Vzz holds 1.49 electrons, and the two across it 1.48 each on average. These counts move charge from anions to cations, so they compare only between sites with like neighbours, and to about 0.03 electron. In our tests an imbalance of under 0.2 electron followed the gradient poorly."]}, "run_times": {"this_property": ["r²SCAN single point with electric field gradients, 2 runs (14 atoms): 9 s (7×7×7 k-mesh) and 16 s (9×9×9 k-mesh) on 4 vCPUs (AMD EPYC).", "r²SCAN single point (14 atoms, 7×7×7 k-mesh): 12 s on 4 vCPUs (AMD EPYC).", "Together these used 2.5 vCPU-minutes."]}}